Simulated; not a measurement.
{"formula": "RbZnPuF6", "space_group": "Imma", "property": "magnetic ground state among collinear orders", "method": {"name": "r²SCAN+U (U = 1 eV on Pu)", "program": "dft", "known_error": "Our tests don't give its error for the magnetic order of a compound of Np or Pu, and it can choose the wrong order, or give one to a crystal that really has none."}, "notes": ["The moments are spins alone, and a site's is that within a sphere whose radius is about 0.4 of its atom's shortest bond.", "The values with spin–orbit coupling rest on a further run, with no atom moved and the spins started along c. All the others leave it out. A small change in an actinide's spin doesn't show that the coupling matters little.", "The moments on plutonium are the spins alone, without the orbital moment, which opposes the spin and is usually as large or larger. The real moments on plutonium, and their order, may be quite different, or they may vanish. With five 5f electrons plutonium's real moment is about 1 μB at most, and with six it is zero, so a larger spin here doesn't mean a larger real moment.", "With spin–orbit coupling a gap in r²SCAN+U is usually too narrow, so it needn't be nearer the real one than the gap without."], "caution": "Some of these results are doubtful; see the notes after them.", "structure": {"cell": {"a": 7.353, "b": 7.805, "c": 10.229}, "sites": [["Rb", "4e", 0, 0.25, 0.5822], ["Zn", "4c", 0.25, 0.25, 0.25], ["Pu", "4a", 0, 0, 0], ["F", "4e", 0, 0.25, 0.1599], ["F", "4e", 0, 0.25, 0.8783], ["F", "16j", 0.2254, 0.0639, 0.3842]], "relaxed_in": "r²SCAN+U (U = 1 eV on Pu)", "starting_structure": "a calculated one from the Alexandria database"}, "values": {"magnetic_order": "ferromagnetic", "kind_of_order_is_decided_in_this_method": false, "net_moment_μB_per_formula_unit": 5.0, "magnetisation_T": 0.4, "site_moments_μB": {"Pu": 4.43}, "with_spin_orbit": {"sizes_of_spin_moments_μB": {"Pu": 4.28}, "net_spin_moment_μB_per_formula_unit": 4.86}, "without_it_on_the_same_k_points": {"sizes_of_spin_moments_μB": {"Pu": 4.43}, "net_spin_moment_μB_per_formula_unit": 5.0}, "list_of_orders": [{"order": "spins opposed in none of the Pu–Pu pairs at 3.90 Å and all at 6.30 Å", "energy_meV_per_magnetic_atom": -0.1}, {"order": "spins opposed in none of the Pu–Pu pairs at 3.90 Å and half at 6.30 Å", "energy_meV_per_magnetic_atom": 0.0}, {"order": "parallel spins", "energy_meV_per_magnetic_atom": 0}, {"order": "spins opposed in half of the Pu–Pu pairs at 3.90 Å and half at 6.30 Å", "energy_meV_per_magnetic_atom": 0.3}, {"order": "spins opposed in all of the Pu–Pu pairs at 3.90 Å and none at 6.30 Å", "energy_meV_per_magnetic_atom": 0.6}]}, "ground_state": {"method": "r²SCAN+U", "program": "dft", "energy_above_hull_meV_per_atom": 85}, "notes_on_the_results": {"notes": ["By their coarse meshes of k-points, the list's energies can be several meV off.", "The lowest orders that were compared lie within 1 meV per magnetic atom of each other, so in this method the crystal would order only below about 10 K, if at all, unless other pairs of spins couple more strongly.", "The magnetic order is undecided, since the lowest states are too close to rank with confidence. One of them has opposed spins and no net moment, and the values are for another.", "This is the lowest state found from seven collinear starts. The list's distances and energies, per Pu, are from rougher runs with fewer k-points, on the structure relaxed from parallel spins. With the full k-points, and relaxed only where that promised a gain, the best other state lies within 0.1 meV per Pu of it. The list leaves out further states, from +0.6 up.", "The electrons with a U may settle in several states, and this is the lowest that a search found in this cell."]}}